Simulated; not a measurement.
{"formula": "InGaP2", "space_group": "R3m", "property": "band gap's change with temperature", "method": {"name": "the non-adiabatic theory of Allen, Heine and Cardona, with r²SCAN's electrons and harmonic phonons from displaced atoms in a supercell, and a learned potential's thermal expansion", "program": "VASP 6.6.1, with our DFT code for the Born charges, the electronic permittivity and the expansion's effect on the gap; UPET 0.3.1 for the learned potentials; phonopy 4.13.0 to test the phonons; and our own scripts for the force constants, the longest polar waves, Fröhlich's estimate and the expansion", "known_error": "In our tests on tetrahedral group IV, III–V and II–VI semiconductors, 12 slopes near 300 K were typically 12% off measurement, mostly too gentle, and 15 zero-point shifts 40% off (most against the values in Miglio et al., arXiv:2011.12765), mostly too large in size, but other crystals may err far more: in LiH the method missed nearly all of the gap's measured fall from 0 to 300 K."}, "notes": ["Each shift, and each change of the cell, is from the static crystal, whose atoms are at rest. A band edge's shift is positive upward in energy. The edges' wave vectors are the ground state's, and a real or warm crystal may order its valleys otherwise. Excitons, spin–orbit coupling and the phonons' anharmonicity are left out.", "The thermal expansion is by the quasi-harmonic approximation to first order, in the learned potential PET-OMAD, on a structure that the potential relaxed and DFT didn't. Its strains are put on the cell that is given, and DFT gives their effect on the gap.", "Such potentials' expansions are typically 10 to 20% off measurement, and sometimes far more, and they often err on which axis expands more.", "The phonons were calculated in one supercell, of 108 atoms and with one wave vector for its electrons, and interpolated to a mesh of 28×28×28, with a correction for longer polar waves.", "The interpolation has the atoms' dipoles but not their quadrupoles, which overstates the piezoelectric coupling to sound, and can steepen the gap's fall by a few hundredths of a meV/K.", "Fröhlich's binding, αħω, is what the field of the polar phonons alone would give a carrier at its band edge, and is only for comparison. Its mass is the square of the mean of √m over directions and over the edge's bands, a polar phonon's energy from the edge.", "The gap at 300 K is the ground state's gap plus the shift, so it has that gap's error."], "caution": "The crystal's structure or ground state is in some doubt; see the notes after the results.", "structure": {"cell": {"a": 4.014, "c": 19.761}, "sites": [["In", "3a", 0, 0, 0], ["Ga", "3a", 0, 0, 0.4997], ["P", "3a", 0, 0, 0.1293], ["P", "3a", 0, 0, 0.6187]], "relaxed_in": "r²SCAN", "starting_structure": "a calculated one from the Materials Project"}, "values": {"slope_at_300_K_meV_per_K": -0.35, "zero_point_shift_meV": -72, "shift_at_300_K_meV": -140, "change_from_0_to_300_K_meV": -68, "band_gap_at_300_K_in_r²SCAN_eV": 0.95, "by_vibrations_at_a_fixed_lattice": {"slope_at_300_K_meV_per_K": -0.28, "zero_point_shift_meV": -49, "shift_at_300_K_meV": -108}, "by_thermal_expansion": {"slope_at_300_K_meV_per_K": -0.07, "zero_point_shift_meV": -23, "shift_at_300_K_meV": -31}, "valence_edge_at_a_fixed_lattice": {"at": "Γ", "slope_at_300_K_meV_per_K": 0.13, "zero_point_shift_meV": 26, "shift_at_300_K_meV": 54}, "conduction_edge_at_a_fixed_lattice": {"at": "Γ", "slope_at_300_K_meV_per_K": -0.15, "zero_point_shift_meV": -23, "shift_at_300_K_meV": -55}, "frohlich_coupling": {"hole": 0.25, "electron": 0.13}, "frohlich_binding_meV": {"hole": 11, "electron": 6}, "frohlich_mass_m_e": {"hole": 0.42, "electron": 0.11}, "mean_electronic_permittivity": 9.7, "mean_static_permittivity": 12.4, "mean_polar_phonon_meV": 44, "mean_phonon_meV": 28, "rms_displacement_along_one_axis_pm": {"P": {"0 K": 4.8, "300 K": 8.8}, "Ga": {"0 K": 4.3, "300 K": 9.2}, "In": {"0 K": 4.0, "300 K": 9.6}}, "volume_change_in_a_learned_potential_percent": {"0 K": 0.46, "300 K": 0.63}, "axes_change_at_300_K_in_a_learned_potential_percent": {"a": 0.16, "c": 0.31}}, "measured": ["Measured: band gap 1.85 eV (CuPt-ordered, 298 K, ordered alloy, smallest gap observed)."], "ground_state": {"method": "r²SCAN", "program": "our DFT code", "energy_above_hull_meV_per_atom": 42, "band_gap_eV": 1.09, "magnetic_order": "none"}, "notes_on_the_results": {"notes": ["A second learned potential, PET-MAD, gives its own expansion, likewise of a structure that it relaxed, which moves the gap by −23 meV at 0 K and −36 meV at 300 K, with a slope of −0.084 meV/K.", "Halving that mesh moves the shifts at 0 and 300 K by 4 and 3 meV, and the slope by 0.00 meV/K.", "In VASP's runs for the vibrations, the gap between the wave vectors of the ground state's edges is 1.07 eV before any shift.", "The remaining notes are on the crystal's structure and ground state.", "Another structure of this formula, one from Alexandria in space group I-42d, lies 30 meV per atom below the crystal.", "At its size, the gap in r²SCAN is typically 20 to 40% too narrow, by our tests, and can be under half the real one."]}, "run_times": {"this_property": ["Our DFT code, r²SCAN single point, 8 runs (4 atoms): from 7 s (256 k-points) to 8 s (500 k-points) on 4 vCPUs (AMD EPYC), summing to 57 s.", "Our DFT code, r²SCAN DFPT permittivity and Born charges with their ground state (4 atoms, 256 k-points, 864-point k-mesh for the density and further k-points of its own for the field's response): 76 s on 4 vCPUs (Intel Xeon 6975P-C).", "The learned potential PET-OMAD, relaxation, and quasi-harmonic phonons in supercells (4-atom unit cell): 28 s on 4 vCPUs (Intel Xeon).", "Our DFT code, r²SCAN single point with band energies, 7 runs (4 atoms, 108 k-points, bands at 39 k-points): 6 to 8 s each on 4 vCPUs (AMD EPYC), summing to 51 s.", "The learned potential PET-MAD, relaxation, and quasi-harmonic phonons in supercells (4-atom unit cell): 43 s on 4 vCPUs (Intel Xeon)."]}}